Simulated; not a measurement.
{"formula": "LiCuO", "space_group": "I4/mmm", "property": "Seebeck coefficient against doping and temperature", "of": {"carriers": "holes"}, "method": {"name": "Boltzmann equation at a constant relaxation time, on HSE06's bands with spin–orbit coupling, as our own script fitted them to its levels and r²SCAN's", "program": "The DFT code and BoltzTraP2 26.3.1", "known_error": "In our only tests with gaps over 1 eV in r²SCAN, on three oxides and TiCoSb, whose gaps reach 2.2 eV, it fell short of all 14 measured coefficients, typically by a third."}, "notes": ["BoltzTraP2 interpolated the bands from 102 k-points that symmetry leaves distinct, and misses further points near the edges by about 1 meV.", "Each mass is that of one parabolic band with as many holes and the same conductivity or Seebeck coefficient.", "The values without an axis are for grains of all orientations side by side.", "While one sign of carrier conducts, the coefficient depends on how the relaxation time changes with energy, and not on its length. The second set of values has scattering in proportion to the density of states, which in doped crystals missed measurements by more, nearly always falling short, and sometimes had the wrong sign.", "The highest power factor is sought among the dopings of 10¹⁷ to 10²¹ per cm³ that give the coefficient the carriers' own sign, and leave the Fermi level within 0.5 eV of the gap.", "Doping only moves the Fermi level in the static crystal's bands, which is crude at 10²¹ per cm³. Phonon drag and polarons are left out, and whether the crystal can be so doped or so heated isn't calculated.", "The remaining notes are on the crystal's structure and ground state.", "r²SCAN puts Cu's and Ag's filled d levels too high, so such a compound's gap is typically 0.8 to 1.5 eV too narrow, and can close."], "structure": {"cell": {"a": 8.394, "c": 3.824}, "sites": [["Li", "8i", 0.3518, 0, 0], ["Cu", "8h", 0.3412, 0.3412, 0], ["O", "8j", 0.1904, 0.5, 0]], "relaxed_in": "r²SCAN", "starting_structure": "a measured one from the Crystallography Open Database"}, "values": {"net_doping_per_cm3": [1e+18, 1e+19, 1e+20, 1e+21], "seebeck_coefficient_microvolt_per_K": {"300 K": [583, 386, 200, 65], "600 K": [679, 481, 287, 113], "900 K": [734, 536, 340, 157]}, "seebeck_coefficient_with_scattering_by_density_of_states_microvolt_per_K": {"300 K": [520, 324, 144, 29], "600 K": [617, 419, 226, 60], "900 K": [674, 476, 280, 104]}, "seebeck_coefficient_by_axis_microvolt_per_K": {"a": {"300 K": [581, 384, 198, 59], "600 K": [671, 473, 277, 97], "900 K": [714, 516, 318, 127]}, "c": {"300 K": [588, 391, 206, 78], "600 K": [701, 503, 310, 146], "900 K": [776, 578, 382, 206]}}, "conductivity_over_relaxation_time_1e18_per_ohm_m_s": {"300 K": [0.013, 0.13, 1.3, 11], "600 K": [0.011, 0.11, 1.1, 9.3], "900 K": [0.0092, 0.092, 0.9, 7.7]}, "conductivity_over_relaxation_time_by_axis_1e18_per_ohm_m_s": {"a": {"300 K": [0.015, 0.14, 1.4, 11], "600 K": [0.012, 0.12, 1.2, 9.3], "900 K": [0.0092, 0.092, 0.9, 7.2]}, "c": {"300 K": [0.01, 0.1, 0.99, 9.5], "600 K": [0.0096, 0.096, 0.95, 9.2], "900 K": [0.0091, 0.091, 0.91, 8.8]}}, "fermi_level_below_the_valence_band_top_eV": {"300 K": [-0.11, -0.05, 0.02, 0.15], "600 K": [-0.28, -0.16, -0.04, 0.13], "900 K": [-0.48, -0.3, -0.12, 0.09]}, "conductivity_mass_in_electron_masses": {"300 K": [2.1, 2.2, 2.2, 2.6], "600 K": [2.5, 2.5, 2.6, 3.0], "900 K": [3.1, 3.1, 3.1, 3.6]}, "seebeck_mass_in_electron_masses": {"300 K": [2.0, 2.0, 2.1, 2.2], "600 K": [2.1, 2.1, 2.1, 2.1], "900 K": [2.2, 2.2, 2.2, 2.2]}, "highest_power_factor_over_relaxation_time_1e10_W_per_m_K2_s": {"300 K": 5.8, "600 K": 13, "900 K": 19}, "doping_at_that_power_factor_per_cm3": {"300 K": 3e+20, "600 K": 5e+20, "900 K": 8e+20}, "seebeck_coefficient_at_that_power_factor_microvolt_per_K": {"300 K": 128, "600 K": 158, "900 K": 171}, "gap_of_these_bands_eV": 2.29}, "ground_state": {"method": "r²SCAN", "program": "dft", "energy_above_hull_meV_per_atom": 0, "magnetic_order": "none"}, "notes_on_the_results": {"notes": ["The bands are r²SCAN's, corrected by a fit to HSE06's own levels at 44 k-points. Near the edges the fit misses a point that is left out of it by about 7 meV, on average.", "The bands have a gap of 2.29 eV, against a gap of 1.49 eV in r²SCAN with spin–orbit coupling.", "Within 0.3 eV of their top, the valence bands have maxima at the zone-boundary point k = (1, 0, 0) (one valley). Here k is in the reciprocal axes of the conventional cell. Valleys with a barrier of under 15 meV between them count as one."]}, "run_times": {"this_property": ["r²SCAN+SOC single point with band energies, 4 runs (12 atoms, 81 k-points): from 6 s (bands at 14 k-points) to 16 s (bands at 66 k-points) on 16 vCPUs (AMD EPYC), summing to 42 s.", "r²SCAN+SOC single point with band energies, 2 runs (12 atoms, 81 k-points): 13 s (bands at 6 k-points) and 15 s (bands at 8 k-points) on 4 vCPUs (AMD EPYC).", "Gaussian-process model of a hybrid's correction to the bands, 3 runs: 1 to 2 s each on 4 vCPUs (AMD EPYC), summing to 4 s.", "HSE06+SOC single point with band energies, 2 runs (12 atoms, 24 k-points, light settings): 52 s (bands at 20 k-points) and 53 s (bands at 16 k-points) on 16 vCPUs (AMD EPYC).", "BoltzTraP2, band interpolation and Boltzmann transport (12 atoms, 6 bands, 102 irreducible k-points): 5 s on 4 vCPUs (AMD EPYC).", "BoltzTraP2, band interpolation and search for valleys (12 atoms, 6 bands, 102 irreducible k-points): 3 s on 4 vCPUs (AMD EPYC).", "Together these used 42 vCPU-minutes."]}}